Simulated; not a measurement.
{"formula": "CaRhBN", "space_group": "P4/nmm", "property": "surface energy and work function", "of": {"face": "(1 0 1)", "termination": "Ca, with Rh at 0.52 Å beneath it as cut"}, "method": {"name": "r²SCAN on a slab", "program": "dft", "known_error": "In our r²SCAN tests, work functions were 0.2 eV too low on average and up to 0.7 (37 faces of 16 crystals), and five elements' mean surface energies within 21% of measurement; compounds' are untested."}, "notes": ["The surface stress is rough: in our test on one face of a metal, it went from 0.8 to 1.9 N/m with the mesh and the thickness.", "The cut breaks 12.8 Ca–N (2.59 Å), 6.4 Rh–B (2.25 Å) and 6.4 Rh–Rh (2.59 Å) bonds per nm², for the two new faces together.", "The slab is bare and stoichiometric. A learned potential (PET-OMat) chose its cut and starting positions, from which r²SCAN relaxed it. A reconstruction may have been missed, and no other thickness was tried."], "structure": {"origin_choice": 2, "cell": {"a": 3.663, "c": 7.731}, "sites": [["Ca", "2c", 0.25, 0.25, 0.3442], ["Rh", "2a", 0.75, 0.25, 0], ["B", "2c", 0.25, 0.25, 0.832], ["N", "2c", 0.25, 0.25, 0.654]], "relaxed_in": "r²SCAN", "starting_structure": "a calculated one from the Alexandria database", "slab": {"atoms": 32, "thickness_A": 13.2, "surface_cell": {"a": 3.66, "b": 8.55, "gamma": 90.0}}}, "values": {"surface_energy_J_per_m2": 1.74, "work_function_eV": 3.02, "tensile_surface_stress_averaged_over_directions_N_per_m": 1.9, "outer_atoms_move_out_from_slab_middle_A": {"Ca": -0.35}}, "ground_state": {"method": "r²SCAN", "program": "dft", "energy_above_hull_meV_per_atom": 14, "magnetic_order": "none"}, "run_times": {"this_property": ["The learned potential PET-OMat, first guess at the structure, which DFT may not use (8 atoms): 7 s on 4 vCPUs (AMD EPYC).", "The learned potential PET-OMat, screening and relaxations of candidate slabs, 3 runs (at most 112 atoms): from 30 s (1 face) to 9.9 min (13 faces) on 16 vCPUs (AMD EPYC), summing to 12 min.", "r²SCAN relaxation in a fixed cell, 3 runs (cell with vacuum): from 12 s (16 atoms, 100 k-points, 4 steps) to 80 s (32 atoms, 50 k-points, 7 steps) on 16 vCPUs (Intel Xeon), summing to 2.0 min.", "r²SCAN single point, 4 runs: from 24 s (8 atoms, 2,025 k-points) to 66 s (8 atoms, 2,100 k-points) on 4 vCPUs (Intel Xeon), summing to 2.7 min.", "r²SCAN single point, 2 runs (105 k-points, cell with vacuum): 30 s (24 atoms) and 53 s (32 atoms) on 16 vCPUs (Intel Xeon).", "Together these used 4.3 vCPU-hours.", "These runs were for 3 cuts of its faces together."]}}